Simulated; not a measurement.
{"formula": "CaOsO3", "space_group": "Pnma", "property": "band gap", "method": {"name": "HSE06, without phonons or spin–orbit coupling", "program": "dft", "known_error": "In our one test on a magnet of a 4d or 5d metal HSE06's gap was about 2 eV wider than the measured one, and in 44 magnetic insulators of 3d metals it missed by 0.7 eV on average."}, "notes": ["Whether the gap is direct is judged in the zone of the magnetic cell, which is twice as large as the crystal's primitive cell and folds its bands.", "HSE06 with spin–orbit coupling isn't set up here for magnets.", "Spin–orbit coupling, which is left out, may change this gap.", "The remaining notes are on the crystal's structure and ground state.", "Without a U, r²SCAN can turn an insulating oxide or halide with moments into a metal.", "The magnetic orders were compared without spin–orbit coupling, which is strong on Os, and can change which is lowest.", "r²SCAN can give a metal moments that are too large, or that the real one lacks, and can choose the wrong order."], "caution": "Some of these results are doubtful; see the notes after them.", "structure": {"cell": {"a": 5.614, "b": 7.669, "c": 5.335}, "sites": [["Ca", "4c", 0.0631, 0.25, 0.48], ["Os", "4a", 0, 0, 0], ["O", "4c", 0.4694, 0.25, 0.6032], ["O", "8d", 0.201, 0.5488, 0.6945]], "relaxed_in": "r²SCAN", "starting_structure": "a calculated one from the Open Quantum Materials Database"}, "values": {"band_gap_eV": 0.23, "gap_type": "indirect", "least_direct_gap_eV": 0.71, "band_gap_with_spin_orbit_eV": null}, "ground_state": {"method": "r²SCAN", "program": "dft", "energy_above_hull_meV_per_atom": 86, "band_gap_eV": 0.0, "band_gap_with_spin_orbit_eV": 0.0, "magnetic_order": "antiferromagnetic", "kind_of_order_is_decided_in_this_method": false}, "notes_on_the_results": {"notes": ["HSE06 can hold up moments and open a false gap in a compound of a 4d or 5d metal that is really a metal, as many ruthenates and molybdates are.", "The remaining notes are on the crystal's structure and ground state.", "Another structure of this formula, one from OQMD in space group C2/m, lies 19 meV per atom below the crystal.", "The magnetic order is undecided, since the lowest states are too close to rank with confidence.", "By the formula's charges, its Os has four 5d electrons, and in an octahedron spin–orbit coupling usually leaves such an ion with no moment (J = 0). So the real crystal may well have no moments on Os, and no order of them. In our tests K₂OsBr₆ and Ba₂YIrO₆ kept their moments even with the coupling, though both are really non-magnetic (Warzanowski et al., doi:10.1103/PhysRevB.108.125120, 2023; and Hammerath et al., arXiv:1707.06027, 2017)."]}, "run_times": {"this_property": ["HSE06 single point with band energies, 3 runs (40 atoms, 36 k-points, spin-polarised): from 3.5 min (bands at 7 k-points) to 5.8 min (bands at 8 k-points) on 32 vCPUs (AMD EPYC), summing to 15 min.", "PBEsol+U single point, 6 runs (40 atoms, 9 k-points, spin-polarised): 15 to 43 s each on 4 vCPUs, summing to 2.6 min.", "PBEsol+U search for the lowest filling of the orbitals (40 atoms, 9 k-points, spin-polarised, light settings): 5.3 min on 4 vCPUs (AMD EPYC 9R45).", "HSE06 single point with band energies (40 atoms, 36 k-points, bands at 14 k-points, spin-polarised): 30 min on 32 vCPUs (AMD EPYC).", "Together these used 25 vCPU-hours."]}}